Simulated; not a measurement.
{"formula": "EuZn5", "space_group": "P6/mmm", "property": "electric field gradients and quadrupole couplings", "method": {"name": "r²SCAN", "program": "dft", "known_error": "In our tests on 74 crystals, none a known magnet or with a U, 83 quadrupole couplings lay typically 10% from the measured ones, but small ones can be far off, and in four salts with nearly degenerate d orbitals Fe's Mössbauer splittings were mostly 1.6 to 3 times too large."}, "notes": ["The gradients are for atoms at rest. Vzz is the tensor's principal value of largest size. A coupling is the size of eQVzz/h, for the isotope's tabulated quadrupole moment Q (Stone, IAEA, INDC(NDS)-0833, 2021). A site's number counts its element's sites in the structure's order.", "Spin–orbit coupling is left out, which can move the gradients at and beside Eu. In our tests it moved some heavy elements' by next to nothing, and Bi's in Bi₂Se₃ by over half.", "We haven't compared a gradient at Eu with measurement, so the known error doesn't cover it.", "The remaining notes are on the crystal's structure and ground state.", "r²SCAN puts Eu's filled 4f levels too high, which narrows the gap of a compound of divalent Eu or closes it, and its volume can be 5% too small.", "r²SCAN can choose the wrong magnetic order in a metal."], "caution": "Some of these results are doubtful; see the notes after them.", "structure": {"cell": {"a": 5.373, "c": 4.198}, "sites": [["Eu", "1a", 0, 0, 0], ["Zn", "2c", "1/3", "2/3", 0], ["Zn", "3g", 0.5, 0, 0.5]], "relaxed_in": "r²SCAN", "starting_structure": "a measured one from the Crystallography Open Database"}, "values": {"sites": {"Eu": {"Vzz_1e21_V_per_m2": -0.8, "asymmetry": 0.39, "isotope": "151Eu", "quadrupole_coupling_size_MHz": 17.6, "highest_NQR_line_MHz": 5.13}, "Zn1": {"Vzz_1e21_V_per_m2": -3.78, "asymmetry": 0.03, "Vzz_axis": "along c", "isotope": "67Zn", "quadrupole_coupling_size_MHz": 11.1, "highest_NQR_line_MHz": 3.34}, "Zn2": {"Vzz_1e21_V_per_m2": -1.38, "asymmetry": 0.85, "Vzz_axis": "along c", "isotope": "67Zn", "quadrupole_coupling_size_MHz": 4.06, "highest_NQR_line_MHz": 1.1}}}, "ground_state": {"method": "r²SCAN", "program": "dft", "energy_above_hull_meV_per_atom": 0, "magnetic_order": "antiferromagnetic"}, "notes_on_the_results": {"notes": ["At Zn2, a coarser mesh of k-points changes the gradient by 6%.", "At Eu, a coarser mesh of k-points may change the gradient by up to a quarter, or by 0.04 × 10²¹ V/m² where it is small.", "The gradients are those of the magnetic state, whose order, uneven filling of the orbitals or slight distortion can give a site a gradient or an asymmetry that the structure's symmetry forbids. Where it makes a site's atoms differ, the largest is given. Vzz runs from −1.38 to −1.34 at Zn2. An NQR line leaves out the hyperfine field of that order, which would split it.", "Where the asymmetry is near 1, Vzz's sign and axis say little.", "The remaining notes are on the crystal's structure and ground state.", "Its volume ends 5% smaller than in the measured structure from which it began, which is beyond the usual error.", "A non-collinear magnetic order, of which none was calculated, is likely to be lower.", "In its magnetic order, a distortion strains the crystal by up to 0.3%, which is averaged out in the structure that is given."]}, "run_times": {"this_property": ["r²SCAN single point with electric field gradients, 2 runs (12 atoms, spin-polarised): 31 s (500 k-points) and 43 s (1,008 k-points) on 16 vCPUs (AMD EPYC)."]}}